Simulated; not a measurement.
{"material": "amorphous Ge₂₆As₁₆Ga₁₂Se₃₄Te₁₂", "family": "chalcogenide glasses", "design": {"Ge": 26, "As": 16, "Sb": 0, "Si": 0, "Ga": 12, "chalcogens": {"Se": 74, "Te": 26}}, "nominal_atomic_percent": {"Ge": 26, "As": 16, "Ga": 12, "Se": 34.04, "Te": 11.96}, "method": "A learned potential (a NEP fitted to r²SCAN-D3) cooled 16 melts of about 400 atoms from 1400 K at 0.5 K/ps in LAMMPS. The melts were cooled under 0.1 GPa, which was then released. The densities and neighbours are the potential's, at 300 K, over the 16 that stayed amorphous. The mean coordination counts an atom's neighbours, which lie within 1.18 times the sum of the covalent radii. The neighbours are counted in the same way. The rest are means over small cells, which the potential quenched faster. r²SCAN-D3 in the DFT code relaxed the atoms without spin, in a cell whose volume the potential had set, and HSE06 was run on the result. A gap lies between a cell's highest filled and lowest empty levels at Γ. The gap without tail states leaves about four orbitals per hundred atoms out of each band. The formation energy is from the elements' crystals, with no correction. The quench is many orders of magnitude faster than any real melt's, and the glass has no hydrogen or pores, so a deposited film may be denser or lighter. This composition may crystallise or unmix when it is really melted. In tests r²SCAN-D3 lowered the potential's resting cells by 20 to 75 meV/atom, so the potential's structures are approximate.", "check_against_measurements": {"summary": "This method's density was compared with 44 bulk chalcogenide glasses. It was 5% low on average and 12% low at worst, and a change between any two was off by 4.4% (root mean square). Between like glasses of one series it did no better than keeping the volume of an atom constant. The error follows the composition, for a reason that is unchecked. Ge–As–Se glasses with at most 25% Ge and at least 60% Se were 6 to 10% too light and GeS₂ 12%, while selenides with 33 to 40% Ge were within 2%, glasses with Ga within about 3%, and tellurides 0 to 5% too light. The number density is the same quantity over the known mean mass, so it has the same errors. No deposited film was compared, and nor was any gap, formation energy or coordination number.", "properties": {"density": {"bar": "met", "least_change_taken_as_resolved": "13%"}, "number density": {"bar": "met", "least_change_taken_as_resolved": "13%"}}}, "density_g_per_cm3": {"mean": 4.796, "standard_error": 0.008}, "atoms_per_nm3": {"mean": 35.489, "standard_error": 0.061}, "mean_coordination": {"mean": 3.067, "standard_error": 0.007}, "formation_energy_ev_per_atom": {"mean": -0.154, "standard_error": 0.007}, "r2scan_gap_ev": {"mean": 0.674, "standard_error": 0.057}, "r2scan_gap_without_tail_states_ev": {"mean": 1.306, "standard_error": 0.053}, "hse06_gap_ev": {"mean": 1.009, "standard_error": 0.065}, "hse06_gap_without_tail_states_ev": {"mean": 1.69, "standard_error": 0.057}, "each_glass_density_g_per_cm3": [4.788, 4.846, 4.855, 4.759, 4.808, 4.755, 4.759, 4.815, 4.804, 4.789, 4.846, 4.761, 4.769, 4.77, 4.811, 4.802], "neighbours": {"As": {"As": {"number": 1.125, "distance_angstrom": 2.495}, "Ga": {"number": 0.216, "distance_angstrom": 2.491}, "Ge": {"number": 1.31, "distance_angstrom": 2.509}, "Se": {"number": 0.221, "distance_angstrom": 2.441}, "Te": {"number": 0.267, "distance_angstrom": 2.659}}, "Ga": {"As": {"number": 0.288, "distance_angstrom": 2.491}, "Ga": {"number": 0.003, "distance_angstrom": 2.482}, "Ge": {"number": 0.064, "distance_angstrom": 2.508}, "Se": {"number": 3.07, "distance_angstrom": 2.446}, "Te": {"number": 0.576, "distance_angstrom": 2.646}}, "Ge": {"As": {"number": 0.806, "distance_angstrom": 2.509}, "Ga": {"number": 0.029, "distance_angstrom": 2.508}, "Ge": {"number": 0.59, "distance_angstrom": 2.54}, "Se": {"number": 1.615, "distance_angstrom": 2.475}, "Te": {"number": 0.68, "distance_angstrom": 2.715}}, "Se": {"As": {"number": 0.104, "distance_angstrom": 2.441}, "Ga": {"number": 1.083, "distance_angstrom": 2.446}, "Ge": {"number": 1.234, "distance_angstrom": 2.475}, "Te": {"number": 0.002, "distance_angstrom": 2.812}}, "Te": {"As": {"number": 0.356, "distance_angstrom": 2.659}, "Ga": {"number": 0.577, "distance_angstrom": 2.646}, "Ge": {"number": 1.477, "distance_angstrom": 2.715}, "Se": {"number": 0.005, "distance_angstrom": 2.812}, "Te": {"number": 0.039, "distance_angstrom": 3.053}}}, "small_cells": {"asked": 6, "relaxed": 6, "with_hse06": 6, "whose_relaxation_ended_early": 0, "with_crystalline_order": 0}, "run_times": ["a learned potential's quench at 0.5 K/ps in LAMMPS, 4 melts to a run, 4 runs (400 to 401 atoms): 5,470 to 8,622 s each on 4 vCPUs (AMD EPYC).", "a learned potential's quench of 6 small cells in LAMMPS (80 atoms): 282 s on 4 vCPUs (AMD EPYC).", "r²SCAN-D3 relaxation, 6 runs (78 to 80 atoms): 81 to 247 s each on 16 vCPUs (AMD EPYC, Intel Xeon).", "r²SCAN-D3 single point, 6 runs (78 to 80 atoms): 9 to 32 s each on 16 vCPUs (AMD EPYC, Intel Xeon).", "HSE06 single point, 6 runs (78 to 80 atoms): 25 to 83 s each on 16 vCPUs (AMD EPYC)."]}